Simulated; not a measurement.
{"formula": "PtSe", "space_group": "P4_2/mmc", "property": "orbital make-up of the electronic states", "method": {"name": "r²SCAN, with Löwdin's projections of the states", "program": "our DFT code", "known_error": "In our tests on 61 crystals, our DFT code and VASP agreed within 0.05 eV on a centre and 1 point on a share nine times in ten, but another choice of orbitals often changes a share by 10 to 60% of itself, and typically moves a centre by 0.1 eV, or by 0.3 for an early metal's d and 0.7 for a metal's p."}, "notes": ["Our DFT code projects the states on free atoms' orbitals, made orthogonal by Löwdin's method, and our own script averages over energy, so counts and shares are approximate.", "A shell's centre is the mean energy of the middle 80% of its filled states, over all its element's atoms, and its marks are the means around their 10% and 90% points. Its count includes its share of the bonds, so a formally empty shell has one too.", "Energies are from the valence-band top, and states are counted down to −12 eV, or −17 for Se 4p. A shell may have gaps between its marks, so its centre is a mean and needn't be a level. Weight in a distant band can pull a mark far out, and the centre too.", "The shares of the highest filled and the lowest empty state are means over any states that are degenerate with them. Those within 0.3 eV can differ, since a flatter band nearby can outweigh that state.", "The rest of the states lies in shells that aren't named, such as most elements' outer s, or in no orbital, as between the atoms. Most metals' empty p shells aren't projected on, so their neighbours' counts and shares take in part of that weight.", "These states are calculated without spin–orbit coupling, which would split Pt 5d and Se 4p, and could mix or swap the make-up of the band edges.", "The remaining notes are on the crystal's structure and ground state.", "The ground state's two gaps alone don't show whether spin–orbit coupling has inverted the bands."], "caution": "The crystal's structure or ground state is in some doubt; see the notes after the results.", "values": {"filled_shells": {"Pt 5d": {"electrons_per_atom": 8.8, "centre_eV": -2.5, "lower_mark_eV": -5.4, "upper_mark_eV": -0.9}, "Se 4p": {"electrons_per_atom": 4.3, "centre_eV": -4.13, "lower_mark_eV": -6.6, "upper_mark_eV": -0.8}}, "shares_within_0.3_eV_of_the_valence_band_top_percent": {"Pt 5d": 59, "Se 4p": 30, "the rest": 10}, "shares_within_0.3_eV_of_the_conduction_band_bottom_percent": {"Pt 5d": 71, "Se 4p": 8, "the rest": 21}, "shares_of_the_highest_filled_state_percent": {"Se 4p": 58, "Pt 5d": 40, "the rest": 3}, "shares_of_the_lowest_empty_state_percent": {"Pt 5d": 77, "the rest": 23}}, "structure": {"cell": {"a": 3.669, "c": 6.433}, "sites": [["Pt", "2c", 0, 0.5, 0], ["Se", "2e", 0, 0, 0.25]], "relaxed_in": "r²SCAN", "starting_structure": "a calculated one, made by putting other elements into a structure from the Materials Project or the Crystallography Open Database and relaxing it with the learned potential PET-OMat"}, "ground_state": {"method": "r²SCAN", "program": "our DFT code", "energy_above_hull_meV_per_atom": 17, "magnetic_order": "none"}, "notes_on_the_results": {"notes": ["The remaining notes are on the crystal's structure and ground state.", "In r²SCAN, a gap as narrow as this crystal's is often half the real one, or less."]}, "run_times": {"this_property": ["Our DFT code, r²SCAN single point with density of states (4 atoms, 320 k-points, 2,025-point k-mesh for the density of states): 7 s on 4 vCPUs (AMD EPYC)."]}}